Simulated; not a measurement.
{"material": "amorphous B₆₆N₂₆C₈ at 3.087 g/cm³", "family": "covalent amorphous films", "design": {"base": "B", "second": "N", "second_percent": 26, "third": "C", "third_percent": 8, "fourth": null, "fourth_percent": 0, "packing": 100}, "nominal_atomic_percent": {"B": 66.0, "C": 8.0, "N": 26.0}, "method": "One cell of this glass, which learned potentials quenched from the melt and DFT then relaxed. One cell's values scatter about the glass's. Springs hindered gas molecules from forming while it was hot, and where there is Si they also hinder any O from bonding to C or H. The density is an input. So fast a quench leaves far more dangling bonds than a real film has, and the composition may really crystallise or unmix. VASP then calculated the cells in r²SCAN+rVV10 at one k-point, without spin. A cell counts as relaxed if no force is over 0.15 eV/Å. A learned potential proposes how the ions follow a strain or a field, and directions in which it slides are pinned. That can leave one cell's modulus a fifth too high. The moduli are Voigt's averages, an upper bound. Neighbours are counted within 0.4 Å of the sum of their covalent radii but not across four-membered rings, and their means are over the atoms other than hydrogen. The mean bond length averages each kind of bond's median, and leaves out bonds to hydrogen. The formation energy is from the elements' crystals and molecules, whose runs had their own cutoff and k-meshes, with no correction. The electrons' responses are plain r²SCAN's. The spectrum is of independent electrons on a finer mesh, with the empty bands raised by HSE06's shift. The index is at 633 nm, from ε∞ in a finite field, with that spectrum's dispersion. A defect's absorption can pull a cell's index below √ε∞.", "check_against_measurements": {"summary": "Against measurements on deposited films, at their measured densities, this method's mean error, and its root-mean-square error in a change, were: Young's modulus 15% high and 31% (9 cases, and 4 with no value); index 31% high and 76% (10 cases, and 7 with no value); dielectric constant κ 4% low and 23% (13 cases, and 1 with no value). Over amorphous materials of all sorts, they were 1% high and 2% for 50 bond lengths, and 1% high and 13% for 53 coordination numbers. The index did no better than predicting no change. No formation energy or thermal conductivity was compared.", "properties": {"Young's modulus": {"bar": "missed, with an error in a change of 31%, against a bar of 22% and 143% for predicting no change", "least_change_taken_as_resolved": "37%"}, "dielectric constant κ": {"bar": "missed, with an error in a change of 23%, against a bar of 15% and 40% for predicting no change", "least_change_taken_as_resolved": "27%"}, "mean bond length": {"bar": "missed, with an error in a change of 2.7% among films, against a bar of 2% and 22% for predicting no change", "least_change_taken_as_resolved": "4%"}, "mean coordination number": {"bar": "missed, with an error in a change of 13% (15% among films), against a bar of 10% and 69% for predicting no change", "least_change_taken_as_resolved": "17%"}}, "failed": {"refractive index": "an error in a change of 76%, against a bar of 3.5% and 18% for predicting no change"}}, "atoms_in_the_cell": {"B": 66, "C": 8, "N": 26}, "density_g_per_cm3": 3.087, "youngs_modulus_gpa": 605.216, "mean_coordination": 4.58, "mean_bond_length_angstrom": 1.64, "formation_energy_ev_per_atom": -0.286, "pressure_gpa": 18.286, "bulk_modulus_gpa": 342.953, "shear_modulus_gpa": 250.944, "hse06_gap_between_levels_at_gamma_ev": 1.917, "failures": ["It gave no response to a field. Its ε∞ was very uneven or far too large, as a level in the gap can make it, and is left out."], "structure_from_the_learned_potential": {"cubic_cell_side_angstrom": 8.579, "positions_angstrom": {"B": [[6.168, 4.851, 0.406], [2.612, 0.18, 3.722], [5.379, 2.91, 3.51], [0.33, 2.643, 1.88], [4.243, 5.896, 1.108], [2.943, 4.093, 1.913], [3.137, 0.516, 6.593], [6.625, 2.49, 7.344], [3.546, 6.326, 5.849], [1.795, 6.445, 7.104], [8.104, 5.936, 1.558], [4.047, 5.204, 8.107], [1.356, 6.181, 3.328], [1.505, 0.294, 6.248], [0.448, 1.642, 0.495], [5.735, 3.144, 6.039], [8.18, 2.693, 7.262], [5.952, 2.258, 0.251], [1.124, 4.716, 5.673], [6.286, 2.307, 2.004], [4.959, 7.473, 4.063], [3.594, 7.567, 8.101], [2.574, 3.789, 5.137], [5.316, 8.264, 6.478], [5.446, 5.791, 5.079], [2.167, 2.567, 3.973], [6.833, 0.677, 0.834], [7.391, 3.913, 6.356], [6.613, 6.722, 2.055], [2.382, 5.532, 4.806], [2.966, 6.186, 3.235], [1.825, 4.258, 8.075], [4.728, 2.091, 6.862], [1.149, 2.696, 7.858], [7.418, 7.435, 6.044], [0.964, 4.198, 1.946], [6.64, 1.003, 4.751], [4.186, 2.012, 2.515], [7.624, 1.1, 7.103], [0.622, 7.516, 4.135], [4.975, 4.82, 3.441], [3.934, 4.711, 5.014], [8.021, 0.089, 2.949], [5.515, 3.572, 1.262], [1.916, 6.338, 1.262], [1.727, 1.579, 1.671], [3.467, 2.632, 0.147], [5.987, 6.694, 8.144], [5.134, 0.569, 0.316], [6.0, 4.869, 6.337], [5.685, 0.524, 2.572], [3.386, 8.149, 1.981], [4.562, 1.271, 4.685], [0.626, 1.761, 6.408], [2.322, 0.211, 7.883], [7.916, 4.231, 3.673], [7.672, 2.519, 2.954], [7.437, 5.974, 3.861], [6.486, 3.797, 2.756], [0.81, 7.897, 2.332], [8.539, 3.456, 0.423], [1.097, 2.929, 5.256], [3.847, 3.531, 6.39], [0.002, 7.694, 8.294], [0.704, 1.406, 4.673], [8.043, 5.327, 7.514]], "C": [[2.058, 1.609, 0.078], [8.414, 3.994, 5.114], [4.77, 7.15, 5.543], [0.196, 5.256, 2.847], [7.928, 1.292, 3.908], [5.927, 6.159, 3.536], [7.474, 6.804, 7.474], [1.807, 2.954, 2.522]], "N": [[3.561, 7.554, 3.385], [6.843, 8.311, 2.085], [5.485, 5.293, 7.648], [5.062, 7.934, 7.944], [1.931, 4.852, 0.951], [8.052, 0.565, 8.532], [1.006, 5.211, 7.142], [3.338, 1.53, 3.842], [5.507, 0.294, 3.981], [1.465, 0.026, 4.723], [7.765, 4.782, 0.355], [4.367, 0.851, 6.093], [1.24, 7.807, 7.376], [3.228, 6.325, 7.33], [3.965, 3.12, 1.473], [3.317, 3.897, 7.777], [0.553, 7.016, 1.074], [3.236, 7.085, 0.964], [3.813, 5.207, 2.493], [5.68, 2.313, 4.809], [6.807, 0.233, 6.097], [7.993, 6.985, 4.759], [4.598, 1.817, 8.275], [2.002, 0.246, 2.31], [4.467, 0.579, 1.73], [5.725, 6.23, 1.009]]}}, "structure_relaxed_by_dft": {"cubic_cell_side_angstrom": 8.579, "positions_angstrom": {"B": [[6.133, 4.79, 0.364], [2.675, 0.196, 3.705], [5.418, 3.402, 4.162], [0.351, 2.666, 1.939], [4.198, 5.888, 1.1], [2.929, 4.051, 1.945], [3.194, 8.516, 6.388], [6.731, 2.739, 7.29], [3.357, 6.763, 5.915], [1.762, 6.436, 7.144], [8.077, 5.927, 1.569], [3.975, 5.194, 8.114], [1.364, 6.194, 3.329], [1.478, 0.218, 6.258], [0.44, 1.668, 0.495], [5.592, 3.156, 6.068], [8.193, 2.778, 6.523], [5.946, 2.564, 0.14], [1.186, 4.791, 5.697], [6.264, 2.175, 1.962], [5.009, 7.467, 4.064], [3.554, 7.559, 8.105], [2.653, 3.914, 5.119], [5.374, 8.309, 6.496], [5.292, 5.868, 4.958], [2.276, 2.61, 3.985], [6.81, 0.662, 0.834], [7.279, 4.173, 6.325], [6.61, 6.742, 2.035], [2.291, 5.755, 4.855], [3.023, 6.155, 3.339], [1.757, 4.259, 8.146], [4.453, 1.998, 6.82], [1.003, 2.701, 7.899], [7.427, 7.466, 6.09], [0.947, 4.215, 2.015], [6.696, 0.979, 4.745], [4.218, 1.812, 2.344], [7.624, 1.218, 7.058], [0.679, 7.487, 4.199], [5.196, 4.811, 3.047], [4.417, 4.34, 5.146], [8.019, 0.049, 2.939], [5.438, 3.556, 1.406], [1.888, 6.341, 1.28], [1.72, 1.57, 1.668], [3.453, 2.599, 0.159], [5.955, 6.701, 8.142], [5.182, 0.548, 0.279], [5.736, 4.935, 6.267], [5.698, 0.588, 2.522], [3.385, 8.1, 1.973], [4.616, 1.222, 4.666], [0.714, 1.683, 6.428], [2.304, 0.248, 7.767], [7.999, 4.084, 3.683], [7.647, 2.424, 2.908], [7.499, 6.044, 3.837], [6.389, 3.602, 2.857], [0.847, 7.82, 2.386], [0.04, 3.53, 0.502], [1.22, 2.923, 5.31], [3.655, 3.407, 6.461], [8.535, 7.73, 8.305], [0.805, 1.412, 4.608], [8.024, 5.358, 7.535]], "C": [[2.054, 1.613, 0.039], [8.469, 3.968, 5.174], [4.894, 7.129, 5.611], [0.142, 5.262, 2.903], [7.995, 1.256, 3.9], [5.975, 6.089, 3.505], [7.449, 6.824, 7.511], [1.824, 2.946, 2.548]], "N": [[3.613, 7.536, 3.395], [6.863, 8.281, 2.073], [5.406, 5.282, 7.636], [5.041, 7.925, 7.941], [1.902, 4.852, 1.011], [8.038, 0.653, 8.521], [0.993, 5.206, 7.193], [3.468, 1.557, 3.763], [5.563, 0.266, 3.957], [1.526, 0.047, 4.716], [7.733, 4.779, 0.392], [4.334, 0.777, 6.059], [1.175, 7.785, 7.388], [3.185, 6.307, 7.371], [3.955, 3.063, 1.519], [3.246, 3.875, 7.827], [0.523, 7.014, 1.089], [3.198, 7.071, 0.969], [3.824, 5.169, 2.522], [5.753, 2.235, 4.887], [6.832, 0.274, 6.135], [8.0, 7.014, 4.795], [4.66, 1.849, 8.251], [2.005, 0.234, 2.315], [4.436, 0.49, 1.655], [5.703, 6.209, 1.001]]}}, "run_times": ["melt and quenches on learned NEPs in LAMMPS, and an anneal on PET-MAD-S 1.6, 6 runs (100 atoms): 6,121 to 6,726 s each on 4 vCPUs (AMD EPYC).", "r²SCAN+rVV10 relaxation in VASP, 6 runs (100 atoms): 322 to 1,112 s each on 16 vCPUs (AMD EPYC, Intel Xeon).", "r²SCAN response to a field in VASP, 3 runs (100 atoms): 793 to 1,273 s each on 16 vCPUs (AMD EPYC).", "r²SCAN+rVV10 force constants in VASP (100 atoms): 490 s on 16 vCPUs (AMD EPYC).", "r²SCAN+rVV10 elastic constants in VASP, 5 runs (100 atoms): 513 to 1,075 s each on 16 vCPUs (AMD EPYC).", "HSE06 levels in VASP, 4 runs (100 atoms): 41 to 59 s each on 16 vCPUs (AMD EPYC).", "r²SCAN optical spectrum in VASP, 4 runs (100 atoms): 138 to 174 s each on 16 vCPUs (AMD EPYC, Intel Xeon).", "a step, with no result: 1,187 s on 16 vCPUs (Intel Xeon).", "r²SCAN+rVV10 force constants in VASP, with no result, 2 runs: 193 to 269 s each on 16 vCPUs (AMD EPYC, Intel Xeon).", "r²SCAN+rVV10 elastic constants in VASP, with no result: 173 s on 16 vCPUs (Intel Xeon).", "r²SCAN response to a field in VASP, with no result: 3,927 s on 16 vCPUs (AMD EPYC)."]}